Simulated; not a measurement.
{"formula": "Li2Zr2Ni2GaAl", "space_group": "P-4m2", "property": "electric field gradients and quadrupole couplings", "method": {"name": "r²SCAN", "program": "our DFT code", "known_error": "In our tests on 74 crystals, 83 quadrupole couplings of various elements lay typically 10% from the measured ones, and within 25% four times in five, though small ones can be far off."}, "notes": ["The gradients are for atoms at rest. Vzz is the tensor's principal value of largest size. A coupling is the size of eQVzz/h, for the isotope's tabulated quadrupole moment Q (Stone, IAEA, INDC(NDS)-0833, 2021). A site's number counts its element's sites in the structure's order.", "The gradient at Ni is less sure than the known error says. In our repeats of gradients over 0.3 × 10²¹ V/m² that passed our other checks, our DFT code's and VASP's sizes differed by over a quarter at 17 of 48 sites of Ni and 12 of 44 of Ir, against 4% of all others.", "The remaining notes are on the crystal's structure and ground state.", "In an intermetallic compound, boride, carbide or silicide of a transition metal, the gap in r²SCAN can be too wide as well as too narrow."], "caution": "Some of these results are doubtful; see the notes after them.", "structure": {"cell": {"a": 4.315, "c": 6.104}, "sites": [["Li", "2g", 0, 0.5, 0.2458], ["Zr", "1a", 0, 0, 0], ["Zr", "1c", 0.5, 0.5, 0.5], ["Ni", "2g", 0, 0.5, 0.7474], ["Ga", "1b", 0.5, 0.5, 0], ["Al", "1d", 0, 0, 0.5]], "relaxed_in": "r²SCAN", "starting_structure": "a calculated one from the Open Quantum Materials Database"}, "values": {"sites": {"Li": {"Vzz_1e21_V_per_m2": 0.008, "asymmetry": 0.92, "isotope": "7Li", "quadrupole_coupling_size_MHz": 0.0081, "highest_NQR_line_MHz": 0.0046}, "Zr1": {"Vzz_1e21_V_per_m2": -1.78, "asymmetry": 0.0, "isotope": "91Zr", "quadrupole_coupling_size_MHz": 7.57, "highest_NQR_line_MHz": 2.27}, "Zr2": {"Vzz_1e21_V_per_m2": 1.76, "asymmetry": 0.0, "isotope": "91Zr", "quadrupole_coupling_size_MHz": 7.49, "highest_NQR_line_MHz": 2.25}, "Ni": {"Vzz_1e21_V_per_m2": 0.53, "asymmetry": 0.97, "isotope": "61Ni", "quadrupole_coupling_size_MHz": 2.06, "highest_NQR_line_MHz": 1.18}, "Ga": {"Vzz_1e21_V_per_m2": 0.3, "asymmetry": 0.0, "isotope": "69Ga", "quadrupole_coupling_size_MHz": 1.24, "highest_NQR_line_MHz": 0.619}, "Al": {"Vzz_1e21_V_per_m2": -0.102, "asymmetry": 0.0, "Vzz_axis": "along c", "isotope": "27Al", "quadrupole_coupling_size_MHz": 0.363, "highest_NQR_line_MHz": 0.109}}}, "ground_state": {"method": "r²SCAN", "program": "our DFT code", "energy_above_hull_meV_per_atom": 0, "magnetic_order": "none"}, "notes_on_the_results": {"notes": ["By Löwdin's projections, Al's p orbital along the axis of Vzz holds 0.98 electrons, and the two across it 0.97 each on average. These counts move charge from anions to cations, so they compare only between sites with like neighbours, and to about 0.03 electron. In our tests an imbalance of under 0.2 electron followed the gradient poorly.", "Where the asymmetry is near 1, Vzz's sign and axis say little."]}, "run_times": {"this_property": ["Our DFT code, r²SCAN single point with electric field gradients (8 atoms, 360 k-points): 25 s on 4 vCPUs (Intel Xeon).", "Our DFT code, r²SCAN single point (8 atoms, 360 k-points): 22 s on 4 vCPUs (Intel Xeon).", "Together these used 3.1 vCPU-minutes."]}}